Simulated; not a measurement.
{"formula": "Ba6AsS4", "space_group": "Cmcm", "property": "relaxed structure and formation energy", "method": {"name": "r²SCAN+rVV10", "program": "dft"}, "notes": ["A learned potential took the relaxation's first steps, and DFT finished it. No distortion of lower symmetry was looked for, except any that an order of spins or orbitals brings, so the crystal may be unstable against one.", "The hull is built from a list of measured and predicted phases of these elements, in the same method. Most of those were relaxed by a learned potential and then loosely by DFT, which in a few left the potential's cell as it was.", "A label such as Ba1 counts that element's sites, in the structure's order.", "The formation energy is relative to bcc Ba, grey As and orthorhombic S₈.", "Our list of phases has no other structure of this formula, so none was compared.", "r²SCAN+rVV10 can give a metal moments that are too large, or that the real one lacks, and can choose the wrong order."], "caution": "Some of these results are doubtful; see the notes after them.", "structure": {"cell": {"a": 4.554, "b": 14.806, "c": 22.777}, "sites": [["Ba", "4a", 0, 0, 0], ["Ba", "4c", 0, 0.1796, 0.25], ["Ba", "8f", 0, 0.2743, 0.585], ["Ba", "8f", 0, 0.4519, 0.1664], ["As", "4c", 0, 0.8421, 0.25], ["S", "8f", 0, 0.0918, 0.1243], ["S", "8f", 0, 0.3618, 0.0419]], "relaxed_in": "r²SCAN+rVV10", "before_relaxation": {"source": "a calculated one from the Alexandria database", "space_group": "Cmcm", "cell": {"a": 4.584, "b": 14.986, "c": 23.072}, "sites": [["Ba", "4a", 0, 0, 0], ["Ba", "4c", 0, 0.1829, 0.25], ["Ba", "8f", 0, 0.2754, 0.5834], ["Ba", "8f", 0, 0.452, 0.1649], ["As", "4c", 0, 0.8425, 0.25], ["S", "8f", 0, 0.0922, 0.1255], ["S", "8f", 0, 0.3622, 0.0423]]}}, "values": {"formation_energy_eV_per_atom": -2.059, "energy_above_hull_meV_per_atom": 37, "cohesive_energy_eV_per_atom": 4.67, "band_gap_eV": 0.0, "states_at_fermi_level_per_eV_per_atom": 0.18, "unenhanced_sommerfeld_coefficient_mJ_per_K2_per_mol_of_atoms": 0.42, "density_g_per_cm3": 4.44, "volume_Å3_per_atom": 34.91, "magnetic_order": "ferromagnetic", "kind_of_order_is_decided_in_this_method": false, "net_moment_μB_per_formula_unit": 0.94, "dimensions_of_bonding": 3, "is_polar": false, "nearest_neighbours_Å": {"Ba–S": 3.13, "Ba–As": 3.31}, "neighbours": {"Ba1": "6 S (2 at 3.14 and 4 at 3.21 Å) [BaS₆ octahedron]", "Ba2": "2 S at 3.14 Å and 2 As at 3.31 Å [BaS₂As₂, with angles of 87, 107 and 131°]", "Ba3": "5 S (2 at 3.15, 1 at 3.17 and 2 at 3.20 Å) and 1 As at 4.13 Å [BaS₅As octahedron, uneven bonds]", "Ba4": "3 S (1 at 3.13 and 2 at 3.22 Å) and 2 As at 3.39 Å [BaS₃As₂ square pyramid]", "As": "8 Ba (2 at 3.31, 4 at 3.39 and 2 at 4.13 Å)", "S1 and S2": "6 Ba at 3.13 to 3.22 Å"}, "shortest_distances_of_other_pairs_Å": {"Ba–Ba": 3.81}, "lowest_mixture_of_other_formulas": [{"formula": "BaS", "space_group": "Fm-3m", "share_of_atoms": 0.636, "formation_energy_eV_per_atom": -2.448, "structure_is_from": "the Materials Project"}, {"formula": "Ba4As2S", "space_group": "I-42d", "share_of_atoms": 0.318, "formation_energy_eV_per_atom": -1.691, "structure_is_by_analogy": true}, {"formula": "Ba", "share_of_atoms": 0.045}], "energy_above_that_mixture_meV_per_atom": 37}, "notes_on_the_results": {"notes": ["The states at the Fermi level are averaged over about 0.1 eV. Its bands overlap so little that this average may be what gives it most of them, so they and the Sommerfeld coefficient are only rough.", "Through its 0 to 2 As and 2 to 6 S, each Ba shares edges with 6 to 12 Ba, and corners with 6 to 12 Ba (Ba–S/As–Ba 87 to 179°).", "The relaxed crystal is itself among the listed phases, one from Alexandria.", "The magnetic order is undecided, since a rougher run with opposed spins, which are slight within the atomic spheres, ended near or below parallel spins and wasn't followed up.", "It has no gap, as the valence and conduction bands overlap, by at least 0.17 eV.", "Its bands, in r²SCAN+rVV10, touch or overlap only slightly, and that functional can close a real gap."], "on_the_method": {"known_error": "On compounds with a large volume per atom in our tests, it missed measured formation enthalpies by 0.06 eV per atom and volumes by 1.7% on average. Its competing phases and elements may have used any of our builds. Put on one zero, their energies agreed within 0.13 meV per atom in nine of ten, but about one magnetic run in fifty ended in another state."}}, "run_times": {"relaxation_and_ground_state": ["The learned potential PET-MAD, first guess at the structure, which DFT may not use (22 atoms): 13 s on 4 vCPUs (AMD EPYC).", "r²SCAN+rVV10 single point, 10 runs: from 19 s (22 atoms, 48 k-points, light settings) to 5.2 min (44 atoms, 24 k-points, spin-polarised, light settings) on 4 vCPUs, summing to 15 min.", "r²SCAN+rVV10 single point, 2 runs (spin-polarised): 97 s (22 atoms, 225 k-points) and 2.2 min (44 atoms, 24 k-points, light settings) on 16 vCPUs (Intel Xeon).", "r²SCAN+rVV10 relaxation (22 atoms, 54 k-points, spin-polarised, 6 steps): 6 s on one H100 GPU.", "r²SCAN+rVV10 relaxation (22 atoms, 54 k-points, 8 steps): 71 s on 4 vCPUs (AMD EPYC 9R45).", "r²SCAN+rVV10 single point with band energies, 4 runs (22 atoms, 225 k-points, spin-polarised): from 27 s (bands at 1 k-point) to 73 s (bands at 86 k-points) on 16 vCPUs (AMD EPYC), summing to 3.4 min.", "Together these used 3.0 vCPU-hours and 6 s of an H100."]}}